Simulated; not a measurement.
{"formula": "MgV2O6", "space_group": "C2/m", "property": "point defect", "of": {"defect": "Si on V's site"}, "method": {"name": "r²SCAN supercell at one k-point, searched from several starting structures in PBEsol, relaxed in VASP, given its energies by single points in our DFT code, corrected for its size, and set against HSE06's band edges", "program": "VASP 6.6.1 for the supercells' structures, with our DFT code for their energies, our DFT code for the band edges and the permittivity, and pydefect 0.10.1 for the correction", "known_error": "Twenty-four acceptors' levels were 0.26 eV from measured ones on average, and mostly too deep; formation energies were 0.5 eV off for Schottky and Frenkel pairs, nearly all in halides, and a like calculation of neutral oxygen vacancies was 0.8 eV off. All those tests but the oxygen vacancies' had VASP's energies for the supercells, and not our DFT code's. The cells weren't relaxed again in our DFT code, which would usually change the energies only slightly. A capture's relaxation and emission peak are more sensitive to that."}, "notes": ["Charges from +3 to −1 were calculated, in a supercell of 72 atoms whose images lie 9.7 Å apart. There, at one mean-value k-point, away from Γ, VASP relaxed 14 defect structures with PBEsol, and then, with r²SCAN, the best at each charge that the defect held. A relaxation stops, often at its first step in the second functional, once it is predicted to gain under 4 meV more in the first or 8 meV in the second, and that gain is counted. One that runs out of steps may have up to 50 meV left. The size correction (after Kumagai and Oba) uses a static permittivity of 8.1 to 19.4 by axis.", "O₂ is taken as no richer than at 1000 K and 1 bar, and all else is at 0 K.", "The remaining notes are on the crystal's structure and ground state.", "A real form can lie above another if it is made at high pressure or temperature. DFT can also misrank two forms, as r²SCAN puts rutile above anatase, and hcp Co above bcc.", "In our tests on thirteen oxides of pentavalent V, the gap in r²SCAN was from 13% narrower than the measured one to 30% wider, and more often wider."], "caution": "Some of these results are doubtful; see the notes after them.", "structure": {"cell": {"a": 9.327, "b": 3.439, "c": 6.784, "beta": 111.58}, "sites": [["Mg", "2a", 0, 0, 0], ["V", "4i", 0.1952, 0, 0.6596], ["O", "4i", 0.0416, 0, 0.7267], ["O", "4i", 0.3085, 0, 0.4364], ["O", "4i", 0.3488, 0, 0.8853]], "relaxed_in": "r²SCAN", "starting_structure": "a measured one from the Crystallography Open Database"}, "values": {"host_band_gap_eV": 4.16, "stable_charges": [2, 1, 0, -1], "transition_levels": [{"charges": "+2/+1", "above_valence_band_eV": 1.17, "below_conduction_band_eV": 2.99}, {"charges": "+1/0", "above_valence_band_eV": 1.26, "below_conduction_band_eV": 2.89}, {"charges": "0/-1", "above_valence_band_eV": 1.65, "below_conduction_band_eV": 2.51}], "formation_energy_with_fermi_level_at_valence_band_top_eV": {"+2": 0.21, "+1": null, "0": 2.64, "-1": 4.29}, "formation_energy_with_fermi_level_in_mid_gap_eV": 2.21, "growth_for_these_energies": {"favours_the_defect": "most", "chemical_potentials_from_elements_at_0_K_eV": {"Si": -6.86, "V": -5.92}, "in_equilibrium_with": ["O₂ gas at 1000 K and 1 bar", "solid Mg₂V₂O₇ from the Materials Project", "solid SiO₂ from the Materials Project"]}, "unpaired_electrons": {"+2": 1, "+1": null, "0": 1, "-1": 0}, "capture_of_a_carrier": {"charge_before": 0, "captures": "electron", "zero_phonon_line_eV": 2.51, "relaxation_energy_eV": 1.22, "mean_phonon_energy_meV": 57, "huang_rhys_factor": 21.5, "classical_barrier_to_nonradiative_capture_eV": 0.34, "emission_peak_if_radiative_eV": 1.29, "emission_width_at_300_K_eV": 0.69}}, "ground_state": {"method": "r²SCAN", "program": "our DFT code", "energy_above_hull_meV_per_atom": 13, "magnetic_order": "none"}, "notes_on_the_results": {"notes": ["Aligned by the mean electrostatic potential, HSE06's valence-band top lies 0.66 eV below r²SCAN's, and its conduction-band bottom 0.54 eV above r²SCAN's, whose gap is 2.95 eV with the supercell's settings. Unless it is said below, a deep level stays put while those edges move, so its depth changes by that edge's shift.", "The formation energies and levels are from single points in our DFT code with r²SCAN, at the same k-point, on the structures that VASP relaxed: the perfect cell's and the defect's at charges of +3, +2, +1, 0 and −1. The elements' energies are our DFT code's too, as the chemical potentials are. The structures, the spins, the orbitals that decide which states count and the relaxation that follows a capture are VASP's. So are r²SCAN's own gap and band edges above, and the energy by which the perfect crystal traps a carrier, which therefore compares only roughly with the energies here.", "At a charge of −1, it has 4 O at 1.59 to 1.71 Å, where V had 4 O at 1.65 to 1.83 Å. At a charge of 0, with one unpaired electron and 76% of the atoms' spin on one O, it has 5 O at 1.61 to 1.83 Å, where V had 4 O at 1.65 to 1.83 Å. At a charge of +1, it has 6 O at 1.71 to 1.84 Å, where V had 4 O at 1.65 to 1.83 Å, and lies 0.6 Å off the site, and one O atom has moved 0.7 Å off its site. At a charge of +2, with one unpaired electron and 88% of the atoms' spin on two O, it has 6 O at 1.69 to 1.91 Å, where V had 4 O at 1.65 to 1.83 Å, and lies 0.8 Å off the site, and one O atom has moved 0.8 Å towards the defect's site.", "At a charge of 0 the defect can capture an electron from the conduction-band bottom, which frees 2.51 eV. The atoms then move, by 4.2 amu^½ Å in mass-weighted distance, and give 1.22 eV to phonons, so the emission peaks at 1.29 eV. Of that relaxation, 0.27 eV is the correction for the cell's size, mostly for the ions' polarisation beyond it. The motion and its forces are only those within the cell. By the forces that set off that motion, the phonons' mean energy is 57 meV, and so the Huang–Rhys factor is 22. That makes the band 0.62 eV wide at half its height in the cold, and 0.69 eV at 300 K. The two states' parabolas cross 0.34 eV up, which is the classical barrier to capture without light. Any error in HSE06's gap passes into these energies. Stiff modes rule the phonons' mean energy, so the Huang–Rhys factor is a lower bound. The electron is taken from its band's edge, though by this method it first traps itself in this crystal, by 0.42 eV, which would lower the zero-phonon line by as much. In our tests in GaN, this method's emission peaks were 0.15 to 0.9 eV too low.", "The charge +1 is stable by only 0.05 eV, which is within this method's error, so it may not be stable at all. This Si has no valence electron left to give once the defect's charge is −1, so at +1 the further holes are on the host's atoms, some of which may have formed a new bond. Only the nearest neighbours are listed, so longer bonds may be left out. In such a compound of V, HSE06's gap may be too wide as well as too narrow, and the levels' depths err with it. The edges' error also passes into the formation energies of charged states, and of those with a shallow or localised carrier.", "With two or more holes, this defect may have a lower structure than the search found, since two O atoms can then bond, and not every pair was tried. So the values that this is likeliest to change aren't given, and the others are for the structures that were found.", "The remaining notes are on the crystal's structure and ground state.", "The crystal lies 13 meV per atom above another structure of this formula, one built by analogy with a form of NiV₂O₆, in space group C2/c."]}, "run_times": {"this_property": ["Our DFT code, r²SCAN single point, 7 runs: from 7 s (9 atoms, 108 k-points) to 58 s (72 atoms, 1 k-point) on 4 vCPUs, summing to 3.4 min.", "Our DFT code, HSE06 single point with band energies (9 atoms, 108 k-points, bands at 6 k-points): 45 s on 16 vCPUs (AMD EPYC).", "Our DFT code, r²SCAN single point with band energies (9 atoms, 240 k-points, bands at 4 k-points): 8 s on 4 vCPUs (AMD EPYC).", "Our DFT code, r²SCAN DFPT Γ-point phonons, permittivity and Born charges with their ground state (9 atoms, 108 k-points, 108-point k-mesh for the density and further k-points of its own for the field's response): 13 s on 16 vCPUs (AMD EPYC).", "pydefect, finite-size charge corrections, 17 runs: 2 to 3 s each on 4 vCPUs (Intel Xeon), summing to 37 s.", "Its runs, timed or not, include those on the perfect crystal, and any on an element, but not those behind its hull of competing phases."]}}